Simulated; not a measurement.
{"formula": "HS2IO8", "space_group": "P2_1/c", "property": "spin–orbit splittings at the band edges", "method": {"name": "r²SCAN with spin–orbit coupling", "program": "dft", "known_error": "In our tests on 11 semiconductors with no atom heavier than tellurium, r²SCAN's split-off energies were typically 5% under the measured ones (in Carrier and Wei, arXiv:cond-mat/0403409), while its gaps are usually too narrow, and its spin splittings have had only one test against measurement (Sakano et al., arXiv:1205.3005)."}, "notes": ["The bands, and so the gap, were made self-consistent with spin–orbit coupling, with no atom moved.", "The crystal has an inversion, which with time reversal keeps every level twofold, so no band's spins are split.", "Coordinates of k are in the reciprocal axes of the conventional cell.", "The remaining notes are on the crystal's structure and ground state.", "The gap in r²SCAN+rVV10 is typically 20 to 30% too narrow, by our tests."], "values": {"r²SCAN_gap_without_the_coupling_eV": 3.32, "r²SCAN_gap_with_the_coupling_eV": 3.26, "valence_top_at": "near k = (0.42, 0, 0)", "conduction_bottom_at": "zone-boundary point k = (0.5, 0.5, −0.5)", "valence_spin_splitting_meV": 0, "valence_spin_splitting_coefficient_α_eV_Å": 0, "conduction_spin_splitting_meV": 0, "conduction_spin_splitting_coefficient_α_eV_Å": 0}, "structure": {"cell": {"a": 11.645, "b": 6.234, "c": 9.347, "beta": 106.28}, "sites": [["H", "4e", 0.0908, 0.1802, 0.3169], ["S", "4e", 0.1124, 0.5114, 0.3731], ["S", "4e", 0.3888, 0.0993, 0.3186], ["I", "4e", 0.3344, 0.5848, 0.2559], ["O", "4e", 0.0152, 0.0428, 0.1805], ["O", "4e", 0.1404, 0.229, 0.9007], ["O", "4e", 0.1572, 0.5682, 0.2324], ["O", "4e", 0.1804, 0.6244, 0.5003], ["O", "4e", 0.2982, 0.5624, 0.8266], ["O", "4e", 0.3164, 0.229, 0.703], ["O", "4e", 0.4465, 0.2057, 0.4552], ["O", "4e", 0.469, -0.0044, 0.2398]], "relaxed_in": "r²SCAN+rVV10", "starting_structure": "a calculated one from the Materials Project"}, "ground_state": {"method": "r²SCAN+rVV10", "program": "dft", "energy_above_hull_meV_per_atom": 0, "magnetic_order": "none"}, "notes_on_the_results": {"notes": ["Without the coupling, neither edge is a threefold level that lies clear of the other bands, so no split-off energy is given."]}, "run_times": {"this_property": ["r²SCAN single point, 2 runs (48 atoms): 10 s (18 k-points) and 17 s (60 k-points) on 16 vCPUs (AMD EPYC).", "r²SCAN single point with band energies, 3 runs (48 atoms, 18 k-points): from 19 s (bands at 23 k-points) to 32 s (bands at 57 k-points) on 16 vCPUs (AMD EPYC), summing to 73 s.", "r²SCAN+SOC single point with band energies (48 atoms, 18 k-points, with a search for the band edges over many further k-points): 41 s on 16 vCPUs (AMD EPYC).", "Together these used 38 vCPU-minutes."]}}